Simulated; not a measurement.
{"formula": "CaBi2HfO6", "space_group": "R3", "property": "point defect", "of": {"defect": "N on O's site", "site": ["O", "9b", 0.0123, 0.4195, 0.78]}, "method": {"name": "r²SCAN supercell at one k-point, searched from several starting structures in PBEsol, relaxed in VASP, given its energies by single points in our DFT code, corrected for its size, and set against HSE06's band edges", "program": "VASP 6.6.1 for the supercells' structures, with our DFT code for their energies, our DFT code for the band edges and the permittivity, and pydefect 0.10.1 for the correction", "known_error": "Twenty-four acceptors' levels were 0.26 eV from measured ones on average, and mostly too deep; formation energies were 0.5 eV off for Schottky and Frenkel pairs, nearly all in halides, and a like calculation of neutral oxygen vacancies was 0.8 eV off. All those tests but the oxygen vacancies' had VASP's energies for the supercells, and not our DFT code's. The cells weren't relaxed again in our DFT code, which would usually change the energies only slightly. A capture's relaxation and emission peak are more sensitive to that."}, "notes": ["The remaining notes are on the crystal's structure and ground state.", "With spin–orbit coupling a gap in r²SCAN is usually too narrow, so it needn't be nearer the real one than the gap without."], "caution": "Some of these results are doubtful; see the notes after them.", "structure": {"cell": {"a": 5.913, "c": 14.847}, "sites": [["Ca", "3a", 0, 0, 0], ["Bi", "3a", 0, 0, 0.2172], ["Bi", "3a", 0, 0, 0.7148], ["Hf", "3a", 0, 0, 0.5053], ["O", "9b", 0.0123, 0.4195, 0.78], ["O", "9b", 0.0284, 0.7519, 0.6079]], "relaxed_in": "r²SCAN", "starting_structure": "a calculated one from the Alexandria database"}, "values": {"host_band_gap_eV": 4.29, "stable_charges": null, "transition_levels": [{"charges": "+3/+2", "above_valence_band_eV": null, "below_conduction_band_eV": null}, {"charges": "+2/+1", "above_valence_band_eV": null, "below_conduction_band_eV": null}, {"charges": "+1/-1", "above_valence_band_eV": null, "below_conduction_band_eV": null}], "formation_energy_with_fermi_level_at_valence_band_top_eV": {"+3": null, "+2": null, "+1": null, "0": 3.94, "-1": 5.0}, "formation_energy_with_fermi_level_in_mid_gap_eV": 2.86, "growth_for_these_energies": {"favours_the_defect": "most", "chemical_potentials_from_elements_at_0_K_eV": {"N": -1.03, "O": -2.14}, "in_equilibrium_with": ["the phases into which the crystal would decompose, in its place", "elemental Bi", "N₂ gas at 1000 K and 1 bar", "solid Bi₂O₃ from the Materials Project"]}, "unpaired_electrons": {"+3": null, "+2": null, "+1": 0, "-1": 0}, "capture_of_a_carrier": {"charge_before": 0, "captures": "electron", "zero_phonon_line_eV": 3.22, "relaxation_energy_eV": 0.9, "mean_phonon_energy_meV": 46, "huang_rhys_factor": 19.8, "classical_barrier_to_nonradiative_capture_eV": 1.48, "emission_peak_if_radiative_eV": 2.31, "emission_width_at_300_K_eV": 0.57}}, "ground_state": {"method": "r²SCAN", "program": "our DFT code", "energy_above_hull_meV_per_atom": 54, "magnetic_order": "none"}, "notes_on_the_results": {"notes": ["Charges from +3 to −1 were calculated, in a supercell of 60 atoms whose images lie 10.3 Å apart. There, at one mean-value k-point, away from Γ, VASP relaxed 17 defect structures with PBEsol, and then, with r²SCAN, the best at each charge that the defect held. A relaxation stops, often at its first step in the second functional, once it is predicted to gain under 4 meV more in the first or 8 meV in the second, and that gain is counted. One that runs out of steps may have up to 50 meV left. The size correction (after Kumagai and Oba) uses a static permittivity of 24 to 36 by axis. Of two sites it is on the one that is lowest at a charge of −1, by 0.12 eV in PBEsol. Its other charges were started only there, and on another site its levels may differ.", "Aligned by the mean electrostatic potential, HSE06's valence-band top lies 0.50 eV below r²SCAN's, and its conduction-band bottom 0.19 eV above r²SCAN's, whose gap is 3.59 eV with the supercell's settings. These values leave out spin–orbit coupling, which narrows the ground state's gap by 0.59 eV. Unless it is said below, a deep level stays put while those edges move, so its depth changes by that edge's shift.", "The formation energies and levels are from single points in our DFT code with r²SCAN, at the same k-point, on the structures that VASP relaxed: the perfect cell's and the defect's at charges of +3, +2, +1, 0 and −1, and also as the trapped hole distorts it. The elements' energies are our DFT code's too, as the chemical potentials are. The structures, the spins, the orbitals that decide which states count and the relaxation that follows a capture are VASP's. So are r²SCAN's own gap and band edges above, and the energy by which the perfect crystal traps a carrier, which therefore compares only roughly with the energies here.", "At a charge of −1, it has 1 Hf at 2.09 Å, 2 Bi at 2.24 to 2.29 Å and 1 Ca at 2.48 Å, where O had 1 Hf at 2.04 Å, 1 Bi at 2.31 Å and 1 Ca at 2.41 Å. At a charge of +2, with one unpaired electron and 89% of the atoms' spin on one N and one O, it has 1 O at 1.37 Å, 1 Hf at 2.14 Å and 1 Bi at 2.32 Å, where O had 1 Hf at 2.04 Å, 1 Bi at 2.31 Å and 1 Ca at 2.41 Å (of which 1 Ca is now 2.98 Å away), and lies 1.0 Å off the site. At a charge of +3, with two unpaired electrons and 78% of the atoms' spin on one N and one O, it has 1 O at 1.28 Å and 1 Bi at 2.42 Å, where O had 1 Hf at 2.04 Å, 1 Bi at 2.31 Å and 1 Ca at 2.41 Å (of which 1 Ca is now 3.14 Å away and 1 Hf is now 2.25 Å away), and lies 1.3 Å off the site, and one O atom has moved 0.7 Å off its site.", "These energies put the crystal 54 meV per atom above its competing phases of other formulas, so it is taken as level with them, which narrows the chemical potentials' range or fixes them.", "At a charge of 0 the defect can capture an electron from the conduction-band bottom, which frees 3.22 eV. The atoms then move, by 3.1 amu^½ Å in mass-weighted distance, and give 0.90 eV to phonons, so the emission peaks at 2.31 eV. Of that relaxation, 0.34 eV is the correction for the cell's size, mostly for the ions' polarisation beyond it. The motion and its forces are only those within the cell. By the forces that set off that motion, the phonons' mean energy is 46 meV, and so the Huang–Rhys factor is 20. That makes the band 0.48 eV wide at half its height in the cold, and 0.57 eV at 300 K. The two states' parabolas cross 1.5 eV up, which is the classical barrier to capture without light. Any error in HSE06's gap passes into these energies. This capture is at the level (0/−1), 1.07 eV above the valence-band top and 3.22 eV below the conduction-band bottom. That isn't among the levels above, since the state at a charge of 0 misses being stable by 0.11 eV where it comes nearest. In that state, with one unpaired electron and 55% of the atoms' spin on one N, it has 1 Hf at 2.17 Å, 2 Bi at 2.34 to 2.38 Å and 1 Ca at 2.50 Å, where O had 1 Hf at 2.04 Å, 1 Bi at 2.31 Å and 1 Ca at 2.41 Å. Stiff modes rule the phonons' mean energy, so the Huang–Rhys factor is a lower bound. The electron is taken from its band's edge, though by this method it first traps itself in this crystal, by 0.97 eV, which would lower the zero-phonon line by as much. In our tests in GaN, this method's emission peaks were 0.15 to 0.9 eV too low.", "The closed shell at a charge of +1 came out unstable beside a stable open one, from whose structure it wasn't started. So a lower form or spin of it may have been missed, and its energy and levels aren't settled.", "These numbers aren't settled, and are only for information. With the Fermi level at the valence-band top, the formation energy came out at 2.86 eV at a charge of +1.", "N₂ and O₂ are taken as no richer than at 1000 K and 1 bar, and all else is at 0 K. No growth is in equilibrium with so unstable a crystal. Its own atoms' chemical potentials are on average 0.05 eV higher than those that are used, and one element's may be many times that, which would shift the formation energies, but not the levels.", "By this method, the last hole at a charge of +3 is bound hardly more deeply, if at all, than one that traps itself in the perfect crystal, which gains 0.72 eV with its self-interaction avoided. So it may belong or pass to the host, and that charge may not be stable. Its structure at a charge of +1 isn't described here, and may differ by bonds that are broken or made. Each charge's spin was chosen at a k-point that splits degenerate levels, and in PBEsol unless another came close there, so a higher one may be the true one. Only the nearest neighbours are listed, so longer bonds may be left out. In such a compound of Bi, HSE06's gap may be too wide as well as too narrow, and the levels' depths err with it. The edges' error also passes into the formation energies of charged states, and of those with a shallow or localised carrier.", "With two or more holes, this defect may have a lower structure than the search found, since the atoms around it can then bond or move in more ways than were tried. So the values that this is likeliest to change aren't given, and the others are for the structures that were found.", "The remaining notes are on the crystal's structure and ground state.", "Without spin–orbit coupling, a wide gap in r²SCAN of an oxide of Bi is typically within about 10% of the measured edge of absorption."]}, "run_times": {"this_property": ["Our DFT code, r²SCAN single point (10 atoms, 4×4×4 k-mesh): 7 s on 4 vCPUs (AMD EPYC).", "Our DFT code, HSE06 single point with band energies (10 atoms, 50 k-points, bands at 2 k-points): 36 s on 16 vCPUs (AMD EPYC).", "Our DFT code, r²SCAN single point with band energies (10 atoms, 5×5×5 k-mesh, bands at 4 k-points): 10 s on 4 vCPUs (AMD EPYC).", "Our DFT code, r²SCAN DFPT Γ-point phonons, permittivity and Born charges with their ground state (10 atoms, 4×4×4 k-mesh, further k-points of its own for the field's response): 26 s on 16 vCPUs (AMD EPYC).", "pydefect, finite-size charge corrections, 30 runs: 2 to 3 s each on 4 vCPUs (AMD EPYC), summing to 75 s.", "Our DFT code, r²SCAN single point, 7 runs (60 atoms, 1 k-point): from 32 s (charged cell) to 59 s (spin-polarised, charged cell) on 4 vCPUs (Intel Xeon), summing to 5.2 min.", "Our DFT code, r²SCAN single point with band energies (10 atoms, 5×5×5 k-mesh, bands at 16 k-points): 15 s on 4 vCPUs (Intel Xeon).", "Its runs, timed or not, include those on the perfect crystal, and any on an element, but not those behind its hull of competing phases."]}}